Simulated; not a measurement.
{"formula": "CaCu9Sn4", "space_group": "I4/mcm", "property": "relaxed structure and formation energy", "method": {"name": "r²SCAN", "program": "dft", "known_error": "On alloys and other crystals with few anions or none in our tests, it missed measured formation enthalpies by 0.05 eV per atom and volumes by 1.5% on average. Its competing phases and elements may have used any of our builds. Put on one zero, their energies agreed within 0.13 meV per atom in nine of ten, but about one magnetic run in fifty ended in another state."}, "notes": ["A learned potential took the relaxation's first steps, and DFT finished it. No distortion of lower symmetry was looked for, except any that an order of spins or orbitals brings, so the crystal may be unstable against one.", "The values with spin–orbit coupling rest on a further run, with no atom moved. All the others leave it out.", "The hull is built from a list of measured and predicted phases of these elements, in the same method. Most of those were relaxed by a learned potential and then loosely by DFT, which in a few left the potential's cell as it was.", "In our tests the cohesive energies of 22 transition metals missed by 0.4 eV per atom on average, and a compound carries its elements' errors in proportion.", "The states at the Fermi level are averaged over about 0.1 eV.", "A label such as Cu1 counts that element's sites, in the structure's order.", "The formation energy is relative to fcc Ca, fcc Cu and grey Sn.", "Our list of phases has no other structure of this formula, so none was compared.", "r²SCAN puts grey tin, the reference for Sn, about 0.1 eV per atom too far below white tin, the metal (against the real difference in Mehl et al., arXiv:2010.07168). So a metal's formation energy can be about 0.1 eV too high for each Sn atom, as our fit to measured intermetallics also finds, with a wide scatter. That changes its energy above the hull only where elemental Sn is a competing phase."], "structure": {"cell": {"a": 8.58, "c": 12.341}, "sites": [["Ca", "4a", 0, 0, 0.25], ["Cu", "4d", 0, 0.5, 0], ["Cu", "16k", 0.0549, 0.2023, 0], ["Cu", "16l", 0.1075, 0.6075, 0.3259], ["Sn", "16l", 0.186, 0.686, 0.1262]], "relaxed_in": "r²SCAN", "before_relaxation": {"source": "a calculated one from the Materials Project", "space_group": "I4/mcm", "cell": {"a": 8.67, "c": 12.46}, "sites": [["Ca", "4a", 0, 0, 0.25], ["Cu", "4d", 0, 0.5, 0], ["Cu", "16k", 0.0552, 0.2013, 0], ["Cu", "16l", 0.1079, 0.6079, 0.3259], ["Sn", "16l", 0.1859, 0.6859, 0.1266]]}}, "values": {"formation_energy_eV_per_atom": -0.121, "energy_above_hull_meV_per_atom": 0, "cohesive_energy_eV_per_atom": 3.7, "band_gap_eV": 0.0, "states_at_fermi_level_per_eV_per_atom": 0.19, "unenhanced_sommerfeld_coefficient_mJ_per_K2_per_mol_of_atoms": 0.45, "density_g_per_cm3": 7.95, "volume_Å3_per_atom": 16.22, "magnetic_order": "none", "formation_energy_with_spin_orbit_eV_per_atom": -0.119, "band_gap_with_spin_orbit_eV": 0.0, "states_at_fermi_level_with_spin_orbit_per_eV_per_atom": 0.19, "dimensions_of_bonding": 3, "is_polar": false, "nearest_neighbours_Å": {"Cu–Cu": 2.51, "Cu–Sn": 2.57, "Ca–Sn": 3.48}, "neighbours": {"Ca": "8 Sn at 3.48 Å and 16 Cu (8 at 3.57 and 8 at 3.61 Å)", "Cu1": "8 Cu (4 at 2.51 and 4 at 2.60 Å) and 4 Sn at 2.74 Å [icosahedron]", "Cu2": "6 Cu at 2.54 to 2.95 Å, 4 Sn (2 at 2.72 and 2 at 2.76 Å) and 2 Ca at 3.57 Å", "Cu3": "6 Cu at 2.51 to 2.74 Å, 4 Sn (1 at 2.57, 1 at 2.64 and 2 at 2.67 Å) and 2 Ca at 3.61 Å", "Sn": "9 Cu at 2.57 to 2.76 Å, 2 Sn at 3.11 and 3.43 Å and 2 Ca at 3.48 Å"}, "lowest_mixture_of_other_formulas": [{"formula": "Cu", "share_of_atoms": 0.5}, {"formula": "CaCu2Sn2", "space_group": "C2/m", "share_of_atoms": 0.357, "formation_energy_eV_per_atom": -0.338, "structure_is_from": "the Materials Project"}, {"formula": "Sn", "share_of_atoms": 0.143}], "energy_above_that_mixture_meV_per_atom": 0}, "notes_on_the_results": {"notes": ["The relaxed crystal is itself among the listed phases, one from the Materials Project, and the Materials Project or the COD lists a sample in its space group.", "No lower state came from starting with parallel spins."]}, "run_times": {"relaxation_and_ground_state": ["The learned potential PET-MAD, first guess at the structure, which DFT may not use (28 atoms): 12 s on 4 vCPUs (AMD EPYC).", "r²SCAN single point, 2 runs (28 atoms): 25 s (75 k-points, light settings) and 27 s (3×3×3 k-mesh, spin-polarised) on 4 vCPUs (AMD EPYC).", "r²SCAN single point, 3 runs (28 atoms): from 15 s (75 k-points, spin-polarised, light settings) to 21 s (200 k-points) on 16 vCPUs (AMD EPYC), summing to 51 s.", "r²SCAN relaxation (28 atoms, 5×5×5 k-mesh, 5 steps): 21 s on 16 vCPUs (AMD EPYC).", "r²SCAN single point with band energies (28 atoms, 5×5×5 k-mesh, bands at 59 k-points): 36 s on 16 vCPUs (AMD EPYC).", "r²SCAN single point with density of states (28 atoms, 75 k-points, 600-point k-mesh for the density of states): 27 s on 16 vCPUs (AMD EPYC).", "r²SCAN+SOC single point with density of states (28 atoms, 75 k-points, 600-point k-mesh for the density of states): 2.1 min on 16 vCPUs (AMD EPYC).", "Together these used 74 vCPU-minutes."]}}